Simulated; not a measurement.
{"material": "amorphous Sn₅₆Si₂₀Mg₁₉Ga₅ oxide", "nominal_atomic_percent": {"Ga": 1.8, "Mg": 6.82, "O": 64.09, "Si": 7.18, "Sn": 20.11}, "how_its_cells_were_made": "The learned potential PET-MAD-S 1.6 cooled 6 melts of about 99 atoms (starting temperature 3200 to 3700 K) at 71 to 82 K/ps, with its pressure corrected to DFT's, to 45% of their starting temperature, and then to 300 K in a few ps. VASP, in r²SCAN+rVV10 without spin, then relaxed each glass's atoms and volume at 0 K. Springs kept the hot anions from pairing. So fast a quench leaves more disorder than a real glass has, and the composition may really crystallise or unmix.", "cell": "Number 3 of 6. One cell's values scatter about the glass's.", "atoms_in_the_cell": {"Ga": 2, "Mg": 6, "O": 63, "Si": 7, "Sn": 20}, "structure": {"method": "A learned potential's quench, last relaxed in r²SCAN+rVV10 by our DFT code.", "cubic_cell_side_angstrom": 10.769, "positions_angstrom": {"Ga": [[2.71, 8.0, 3.61], [9.28, 3.09, 4.67]], "Mg": [[3.68, 2.43, 6.91], [9.27, 4.94, 8.97], [3.57, 0.26, 9.07], [2.3, 6.32, 0.57], [6.45, 9.93, 9.8], [7.48, 5.52, 6.07]], "O": [[2.63, 6.59, 7.75], [2.25, 8.02, 5.4], [10.74, 4.04, 5.21], [8.98, 6.38, 10.53], [3.88, 7.67, 0.38], [0.02, 6.05, 8.25], [1.93, 5.12, 9.76], [2.53, 10.0, 10.32], [0.79, 7.56, 0.17], [2.5, 1.84, 8.52], [4.35, 9.07, 3.1], [5.24, 10.47, 0.5], [9.61, 3.03, 2.89], [6.0, 5.96, 9.4], [2.6, 5.06, 5.18], [7.12, 6.77, 4.61], [2.41, 3.45, 2.92], [4.29, 6.71, 4.22], [8.34, 7.49, 8.23], [6.9, 3.17, 9.66], [4.19, 1.82, 10.47], [1.87, 10.53, 4.41], [6.11, 6.78, 2.22], [1.33, 2.66, 0.13], [1.47, 4.15, 7.36], [0.5, 5.08, 1.31], [7.81, 4.44, 7.68], [7.68, 4.06, 4.65], [3.9, 0.91, 2.22], [4.43, 1.97, 5.01], [9.3, 6.45, 5.84], [10.71, 10.41, 0.97], [2.36, 6.5, 2.57], [10.63, 0.38, 9.4], [10.26, 8.86, 5.64], [7.77, 0.57, 9.19], [4.97, 8.32, 6.11], [0.37, 0.64, 6.66], [6.97, 0.98, 3.56], [5.98, 2.44, 7.21], [8.35, 1.92, 5.99], [3.99, 3.82, 8.45], [2.1, 2.49, 5.6], [5.14, 9.92, 8.44], [7.91, 10.48, 1.43], [7.57, 9.12, 3.7], [3.31, 10.42, 6.89], [8.83, 2.37, 0.42], [5.33, 4.22, 3.34], [0.76, 8.81, 8.05], [3.93, 4.93, 0.78], [9.79, 2.97, 8.49], [5.42, 5.48, 6.58], [9.28, 9.02, 10.11], [6.27, 2.1, 1.25], [1.98, 9.12, 2.24], [1.13, 1.38, 2.7], [10.37, 8.24, 2.85], [5.99, 10.59, 6.0], [6.87, 8.12, 10.48], [7.28, 4.51, 1.12], [8.87, 6.18, 2.83], [9.48, 0.08, 3.64]], "Si": [[4.94, 1.25, 1.02], [1.48, 3.98, 5.7], [4.87, 9.81, 6.85], [8.0, 10.63, 3.04], [8.31, 7.73, 9.85], [7.34, 3.04, 0.47], [1.57, 5.52, 8.26]], "Sn": [[1.43, 9.78, 6.23], [2.8, 1.6, 3.85], [7.09, 5.12, 3.03], [5.48, 6.51, 0.37], [3.77, 6.58, 6.16], [0.58, 1.78, 8.21], [3.02, 3.43, 10.17], [5.83, 4.41, 8.24], [0.43, 10.27, 2.88], [9.06, 7.68, 4.28], [7.93, 2.26, 8.01], [10.21, 6.7, 1.41], [6.38, 1.65, 5.29], [0.64, 9.36, 10.08], [5.8, 8.07, 3.95], [3.6, 5.03, 3.07], [10.06, 7.65, 7.24], [9.11, 0.43, 10.76], [3.62, 9.48, 1.19], [0.54, 3.16, 1.9]]}}, "density": {"method": "The volume that VASP's r²SCAN+rVV10 gave after the learned potential's quench.", "known_error": "It was 4% from the measured density (root mean square) in 45 oxide glasses and dense films.", "g_per_cm3": 5.14}, "thermal_conductivity": {"method": "Calculated by the harmonic theory of Allen and Feldman, in r²SCAN+rVV10 without spin, by our plane-wave PAW DFT code. That relaxed the cell's atoms again at its volume, to 0.003 eV/Å, and found its force constants by perturbation theory, at 500 eV and Γ. They were interpolated to 4×4×4 wavevectors, with the long-ranged forces of the Born charges. A mode's diffusivity sums its couplings to the others by the heat flux, and we gave that sum's delta function a Gaussian's standard deviation of 1.2 meV, which is four spacings of the lower half of the modes. The modes have Bose–Einstein statistics, and the structure is frozen at every temperature. Anharmonicity, the long free paths of sound waves, any electrons' heat and a film's interfaces are left out.", "known_error": "It usually reads low, and it failed its check on films. For about 55 bulk oxide glasses at room temperature, it gave a median 0.8 of the measured value, and 0.65 to 1.1 for eight in ten. About a quarter of those were measured as diffusivities, which we multiplied by our own heat capacities. For 19 oxide and nitride films the median was 0.8 too, but that range was 0.5 to 1.6, and it predicted the changes between one laboratory's films no better than assuming none. In–Zn and In–Ga–Zn oxides read 0.45 to 0.75, and no oxide of Hf or Zr could be checked. Other temperatures are nearly unchecked, and the cold values can be much lower still, as Si₃N₄'s was at 100 K.", "at_300_k_w_per_m_k": 0.753, "along_x_y_and_z_at_300_k_w_per_m_k": [0.756, 0.716, 0.787], "by_temperature_w_per_m_k": {"100 K": 0.408, "150 K": 0.551, "200 K": 0.645, "250 K": 0.709, "300 K": 0.753, "400 K": 0.808, "500 K": 0.839, "600 K": 0.857}}, "dielectric_response": {"method": "Perturbation theory in r²SCAN+rVV10 by our DFT code, on a shifted 2×2×2 mesh, with the ions' part from the harmonic modes at Γ. One soft mode can dominate that part in a cell.", "known_error": "These weren't themselves checked against measurements. In 356 oxide cells both constants were a median 2% above those of a method in VASP, whose static constant erred by about 25% against measured oxides. That one was 1.6 to 1.8 times too high for five of nine films with much La or Zr, and only 0.4 to 0.6 of the four highest measured constants, those of Nb₂O₅, SrTa₂O₆, LaLuO₃ and a bismuth borate.", "electronic_dielectric_constant": 3.54, "static_dielectric_constant": 11.6, "mean_born_charges_e": {"Ga": 2.9, "Mg": 2.16, "O": -1.94, "Si": 3.32, "Sn": 4.0}}, "run_times": ["r²SCAN+rVV10 relaxation, perturbation theory with a field and Allen–Feldman sums in our DFT code (98 atoms): 600 s on 16 vCPUs (AMD EPYC)."]}